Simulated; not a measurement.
{"formula": "Na3Cr2NpSe6", "space_group": "C2/m", "property": "band gap", "method": {"name": "HSE06, without phonons or spin–orbit coupling", "program": "dft", "known_error": "We have no test on such magnets, and in our tests on four magnetic dioxides of actinides HSE06 missed the measured gap by 0.3 eV on average."}, "notes": ["The least direct gap is taken within one spin.", "HSE06's band edges were sought on its k-mesh, at points where the ground state's bands lie at or near their edges, and where its own levels pointed to a narrower gap. So a place that symmetry doesn't fix is usually taken from those bands, and is only rough.", "HSE06 can open a false gap in a magnetic chalcogenide, pnictide or intermetallic compound of V, Cr, Fe, Co or Ni that is really a metal, or make a real gap far too wide: in one of our tests three times the measured one.", "Spin–orbit coupling, which is left out, splits a partly filled f shell, and may change this gap markedly.", "Coordinates of k are in the reciprocal axes of the conventional cell.", "The remaining notes are on the crystal's structure and ground state.", "A partly filled 5f shell has several states in r²SCAN, and a calculation can end in one that is up to 0.1 eV per atom above the lowest, with another gap and another ranking of the magnetic orders.", "The ground state's moments on neptunium are the spins alone, without the orbital moments that spin–orbit coupling brings. The real moments on neptunium, and their order, may be quite different, or they may vanish.", "r²SCAN puts the filled 5f levels of neptunium too high and the empty ones too low, so the real gap may be much wider than r²SCAN's.", "r²SCAN can choose the wrong magnetic order, or give one to a crystal that really has none."], "structure": {"cell": {"a": 6.742, "b": 11.68, "c": 7.3, "beta": 108.2}, "sites": [["Na", "2a", 0, 0, 0], ["Na", "4g", 0, 0.3407, 0], ["Cr", "4h", 0, 0.1674, 0.5], ["Np", "2d", 0, 0.5, 0.5], ["Se", "4i", 0.2087, 0, 0.7154], ["Se", "8j", 0.2454, 0.1821, 0.2846]], "relaxed_in": "r²SCAN", "starting_structure": "a calculated one from the Alexandria database"}, "values": {"band_gap_eV": 1.15, "gap_type": "indirect", "valence_top_at": "near k = (0, 0.33, 0)", "conduction_bottom_at": "near k = (0.18, 0.82, 0.33)", "least_direct_gap_eV": 1.36, "least_direct_gap_at": "near k = (0.03, 1, 0.43)", "band_gap_with_spin_orbit_eV": null}, "ground_state": {"method": "r²SCAN", "program": "dft", "energy_above_hull_meV_per_atom": 35, "band_gap_eV": 0.43, "band_gap_with_spin_orbit_eV": 0.32, "magnetic_order": "ferromagnetic"}, "notes_on_the_results": {"notes": ["Both edges belong to the majority spin.", "HSE06 was started in more than one way, since it can stay in whichever state of an open shell it begins with.", "The run that is given began from a filling of the orbitals that a search in PBEsol+U had found, with a U on the d or f orbitals in its semilocal first stage alone.", "It ends 7.0 meV per atom below the state that HSE06 reaches from r²SCAN's moments alone, on the same structure.", "HSE06 with spin–orbit coupling isn't set up here for magnets. The change that the coupling makes in r²SCAN would leave a gap of 1.04 eV, but what it does to this partly filled shell there needn't hold in HSE06."]}, "run_times": {"this_property": ["HSE06 single point with band energies, 2 runs (12 atoms, 3×3×3 k-mesh, bands at 12 k-points, spin-polarised): 5.7 to 9.6 min each on 16 vCPUs (Intel Xeon).", "PBEsol+U single point, 2 runs (12 atoms, 12 k-points, spin-polarised): 19 to 20 s each on 4 vCPUs (Intel Xeon).", "PBEsol+U search for the lowest filling of the orbitals (12 atoms, 12 k-points, spin-polarised, light settings): 3.0 min on 4 vCPUs (Intel Xeon).", "Together these used 4.3 vCPU-hours."]}}